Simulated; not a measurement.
{"formula": "MgPu2Cl6", "space_group": "C2/m", "property": "orbital make-up of the electronic states", "method": {"name": "r²SCAN+rVV10, with Löwdin's projections of the states", "program": "our DFT code", "known_error": "In our tests on 61 crystals, our DFT code and VASP agreed within 0.05 eV on a centre and 1 point on a share nine times in ten, but another choice of orbitals often changes a share by 10 to 60% of itself, and typically moves a centre by 0.1 eV, or by 0.3 for an early metal's d and 0.7 for a metal's p."}, "notes": ["Our DFT code projects the states on free atoms' orbitals, made orthogonal by Löwdin's method, and our own script averages over energy, so counts and shares are approximate.", "A shell's centre is the mean energy of the middle 80% of its filled states, over all its element's atoms, and its marks are the means around their 10% and 90% points. Its count includes its share of the bonds, so a formally empty shell has one too.", "Energies are from the valence-band top, and states are counted down to −12 eV, or −17 for Pu 6d and Cl 3p. A shell may have gaps between its marks, so its centre is a mean and needn't be a level. Weight in a distant band can pull a mark far out, and the centre too.", "In reality the 5f states of Pu are much changed by spin–orbit coupling and by correlation, which are left out, so their figures are only a rough guide.", "The shares of the highest filled and the lowest empty state are means over any states that are degenerate with them. Those within 0.3 eV can differ, since a flatter band nearby can outweigh that state.", "The rest of the states lies in shells that aren't named, such as most elements' outer s, or in no orbital, as between the atoms. Most metals' empty p shells aren't projected on, so their neighbours' counts and shares take in part of that weight.", "The d shell of Pu is wide enough to take in part of the neighbours' states, so its weight in the filled states can be too high.", "The remaining notes are on the crystal's structure and ground state.", "A partly filled 5f shell has several states in r²SCAN, and a calculation can end in one that is up to 0.1 eV per atom above the lowest, with another gap and another ranking of the magnetic orders. In our tests, r²SCAN put plutonium's dihalides, Pu₂Cl₅ and Pu₂Br₅ 50 to 150 meV per atom below mixtures of the metal and the trihalide. That is doubtful, since a study of the phase diagram of Pu and PuCl₃ found no lower chloride (Los Alamos report LADC-5728).", "r²SCAN puts the filled 5f levels of plutonium too high and the empty ones too low, so the real gap may be much wider than r²SCAN's, as it was by 1.5 to 2 eV in our tests of three dioxides.", "With spin–orbit coupling a gap in r²SCAN+rVV10 is usually too narrow, so it needn't be nearer the real one than the gap without.", "r²SCAN+rVV10 can choose the wrong magnetic order, or give one to a crystal that really has none."], "caution": "The crystal's structure or ground state is in some doubt; see the notes after the results.", "values": {"filled_shells": {"Pu 6d": {"electrons_per_atom": 1.5, "centre_eV": -4.37, "lower_mark_eV": -7.2, "upper_mark_eV": -0.4}, "Pu 5f": {"electrons_per_atom": 5.5, "centre_eV": -0.9, "lower_mark_eV": -1.8, "upper_mark_eV": -0.2}, "Cl 3p": {"electrons_per_atom": 5.4, "centre_eV": -5.28, "lower_mark_eV": -6.5, "upper_mark_eV": -4.4}}, "shares_within_0.3_eV_of_the_valence_band_top_percent": {"Pu 5f": 86, "Pu 6d": 10, "Cl 3p": 3, "the rest": 1}, "shares_within_0.3_eV_of_the_conduction_band_bottom_percent": {"Pu 5f": 88, "Pu 6d": 7, "Cl 3p": 3, "the rest": 1}, "shares_of_the_highest_filled_state_percent": {"Pu 5f": 91, "Pu 6d": 6, "Cl 3p": 1, "the rest": 2}, "shares_of_the_lowest_empty_state_percent": {"Pu 5f": 87, "Pu 6d": 9, "Cl 3p": 2, "the rest": 2}, "other_spins_edge_below_the_valence_band_top_eV": 4.15, "other_spins_edge_above_the_conduction_band_bottom_eV": 0.99, "top_and_bottom_have_opposite_spins": false}, "structure": {"cell": {"a": 14.513, "b": 3.726, "c": 8.959, "beta": 103.32}, "sites": [["Mg", "2a", 0, 0, 0], ["Pu", "4i", 0.3336, 0, 0.638], ["Cl", "4i", 0.0148, 0, 0.2882], ["Cl", "4i", 0.3041, 0, 0.3196], ["Cl", "4i", 0.3798, 0, 0.9682]], "relaxed_in": "r²SCAN+rVV10", "starting_structure": "a calculated one from the Alexandria database"}, "ground_state": {"method": "r²SCAN+rVV10", "program": "our DFT code", "energy_above_hull_meV_per_atom": 118, "magnetic_order": "ferromagnetic", "kind_of_order_is_decided_in_this_method": false}, "notes_on_the_results": {"notes": ["The remaining notes are on the crystal's structure and ground state.", "The ground state's moments on plutonium are the spins alone, without the orbital moments that spin–orbit coupling brings. The real moments on plutonium, and their order, may be quite different, or they may vanish.", "The magnetic order is undecided, since the lowest states are too close to rank with confidence."]}, "run_times": {"this_property": ["Our DFT code, r²SCAN+rVV10 single point with density of states (9 atoms, 256 k-points, 1,575-point k-mesh for the density of states, spin-polarised): 59 s on 16 vCPUs (AMD EPYC)."]}}